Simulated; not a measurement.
{"formula": "RuP4", "space_group": "P2_1/c", "property": "Seebeck coefficient against doping and temperature", "of": {"carriers": "electrons"}, "method": {"name": "Boltzmann equation at a constant relaxation time, on r²SCAN's bands with spin–orbit coupling", "program": "The DFT code and BoltzTraP2 26.3.1", "known_error": "In our tests on 18 doped crystals with gaps under 1 eV in r²SCAN, it missed 76 measured coefficients by 24 μV/K in the median, and nine in ten by under 100."}, "notes": ["BoltzTraP2 interpolated the bands from 601 k-points that symmetry leaves distinct, and misses further points near the edges by about 1 meV.", "Each mass is that of one parabolic band with as many electrons and the same conductivity or Seebeck coefficient. Those are of the electrons alone, and count the undoped crystal's own among them.", "The values without an axis are for grains of all orientations side by side. In so low a symmetry the axes are the conductivity's principal ones, which are found anew at each doping and temperature.", "While one sign of carrier conducts, the coefficient depends on how the relaxation time changes with energy, and not on its length. The second set of values has scattering in proportion to the density of states, which in doped crystals missed measurements by more, nearly always falling short, and sometimes had the wrong sign.", "Doping only moves the Fermi level in the static crystal's bands, which is crude at 10²¹ per cm³. Phonon drag and polarons are left out, and whether the crystal can be so doped or so heated isn't calculated."], "caution": "Some of these results are doubtful; see the notes after them.", "structure": {"cell": {"a": 4.703, "b": 4.691, "c": 7.122, "beta": 99.49}, "sites": [["Ru", "2a", 0, 0, 0], ["P", "4e", 0.2151, 0.1911, 0.7485], ["P", "4e", 0.3797, 0.6493, 0.0888]], "relaxed_in": "r²SCAN", "starting_structure": "a calculated one from the Materials Project"}, "values": {"net_doping_per_cm3": [1e+18, 1e+19, 1e+20, 1e+21], "seebeck_coefficient_microvolt_per_K": {"300 K": [-646, -448, -255, -99], "600 K": [-736, -540, -343, -158], "900 K": [-149, -546, -385, -192]}, "seebeck_coefficient_with_scattering_by_density_of_states_microvolt_per_K": {"300 K": [-580, -382, -193, -55], "600 K": [-676, -482, -287, -117], "900 K": [11, -491, -349, -170]}, "seebeck_coefficient_by_axis_microvolt_per_K": {"best conducting": {"300 K": [-641, -443, -251, -95], "600 K": [-733, -536, -339, -155], "900 K": [-112, -561, -383, -190]}, "second": {"300 K": [-650, -452, -260, -105], "600 K": [-742, -546, -350, -164], "900 K": [-370, -554, -390, -195]}, "third": {"300 K": [-653, -455, -261, -94], "600 K": [-724, -536, -338, -148], "900 K": [214, -436, -376, -182]}}, "conductivity_over_relaxation_time_1e18_per_ohm_m_s": {"300 K": [0.037, 0.37, 3.6, 32], "600 K": [0.031, 0.31, 3.1, 28], "900 K": [0.09, 0.29, 2.7, 25]}, "conductivity_over_relaxation_time_by_axis_1e18_per_ohm_m_s": {"best conducting": {"300 K": [0.057, 0.57, 5.6, 47], "600 K": [0.047, 0.47, 4.6, 41], "900 K": [0.11, 0.41, 4.0, 37]}, "second": {"300 K": [0.043, 0.43, 4.2, 39], "600 K": [0.038, 0.38, 3.8, 36], "900 K": [0.11, 0.36, 3.4, 32]}, "third": {"300 K": [0.011, 0.11, 1.1, 9.7], "600 K": [0.0092, 0.092, 0.91, 8.1], "900 K": [0.053, 0.087, 0.77, 7.0]}}, "undoped_seebeck_coefficient_microvolt_per_K": {"600 K": 105, "900 K": 71}, "undoped_seebeck_coefficient_with_scattering_by_density_of_states_microvolt_per_K": {"600 K": 342, "900 K": 206}, "undoped_seebeck_coefficient_by_axis_microvolt_per_K": {"best conducting": {"600 K": 256, "900 K": 178}, "second": {"600 K": -251, "900 K": -187}, "third": {"600 K": 385, "900 K": 267}}, "undoped_conductivity_over_relaxation_time_1e18_per_ohm_m_s": {"600 K": 0.0022, "900 K": 0.089}, "undoped_conductivity_over_relaxation_time_by_axis_1e18_per_ohm_m_s": {"best conducting": {"600 K": 0.0029, "900 K": 0.11}, "second": {"600 K": 0.0024, "900 K": 0.092}, "third": {"600 K": 0.0015, "900 K": 0.06}}, "undoped_carriers_of_each_sign_per_cm3": {"600 K": 3.1e+16, "900 K": 1.4e+18}, "fermi_level_above_the_conduction_band_bottom_eV": {"300 K": [-0.13, -0.07, 0.0, 0.1], "600 K": [-0.32, -0.2, -0.08, 0.07], "900 K": [-0.48, -0.35, -0.17, 0.03]}, "conductivity_mass_in_electron_masses": {"300 K": [0.77, 0.77, 0.78, 0.88], "600 K": [0.9, 0.9, 0.91, 0.99], "900 K": [1.0, 1.0, 1.0, 1.1]}, "seebeck_mass_in_electron_masses": {"300 K": [3.2, 3.3, 3.3, 3.5], "600 K": [3.3, 3.3, 3.3, 3.3], "900 K": [3.1, 3.1, 3.1, 3.0]}, "highest_power_factor_over_relaxation_time_1e10_W_per_m_K2_s": {"300 K": 33, "600 K": 71, "900 K": 93}, "doping_at_that_power_factor_per_cm3": {"300 K": 5e+20, "600 K": 9e+20, "900 K": 1e+21}, "seebeck_coefficient_at_that_power_factor_microvolt_per_K": {"300 K": -134, "600 K": -164, "900 K": -192}, "gap_of_these_bands_eV": 0.95}, "ground_state": {"method": "r²SCAN", "program": "dft", "energy_above_hull_meV_per_atom": 17, "magnetic_order": "none"}, "notes_on_the_results": {"notes": ["The undoped crystal's own electrons and holes change the coefficient by 10 μV/K or more up to 10¹⁹ per cm³ at 900 K, and the second set's often at heavier doping and lower temperature too. Those values hang on the gap, and on giving electrons and holes the same relaxation time. r²SCAN usually makes a gap too narrow. HSE06 gives these bands a gap of 1.49 eV.", "The bands have a gap of 0.95 eV, against a gap of 0.96 eV without spin–orbit coupling.", "Within 0.3 eV of their bottom, the conduction bands have minima at a point near k = (0.27, 0.19, −0.37) (4 valleys), at the zone-boundary point k = (0.5, 0, 0) (one valley), at Γ (one valley, 0.06 eV higher), at the zone-boundary point k = (0, 0.5, 0.5) (one valley, 0.24 eV higher) and further off at other points. Here k is in the reciprocal axes of the conventional cell. Valleys with a barrier of under 15 meV between them count as one.", "The undoped values hang on the gap, and the coefficient above all on the assumption that electrons and holes have the same relaxation time. At 600 K they hold only for a perfect crystal, since a real one's defects can outnumber so few carriers. At 300 K the gap is too wide for the sums to give them.", "The highest power factor is sought among the dopings of 10¹⁷ to 10²¹ per cm³ that give the coefficient the carriers' own sign, and leave the Fermi level within 0.5 eV of the gap. At 900 K it is still rising at one of those limits.", "The remaining notes are on the crystal's structure and ground state.", "The crystal lies 17 meV per atom above another structure of this formula, a measured one (COD 1534314) in space group P-1.", "At its size, the gap in r²SCAN is typically 20 to 40% too narrow, by our tests, and can be under half the real one."]}, "run_times": {"this_property": ["r²SCAN+SOC single point with band energies, 3 runs (10 atoms, 120 k-points): from 10 s (bands at 76 k-points) to 23 s (bands at 302 k-points) on 16 vCPUs (AMD EPYC), summing to 53 s.", "BoltzTraP2, band interpolation and Boltzmann transport (10 atoms, 8 bands, 601 irreducible k-points): 8 s on 4 vCPUs (AMD EPYC).", "BoltzTraP2, band interpolation and search for valleys (10 atoms, 8 bands, 601 irreducible k-points): 6 s on 4 vCPUs (AMD EPYC).", "Together these used 15 vCPU-minutes."]}}